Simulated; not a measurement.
{"formula": "LaRhO3", "space_group": "Pnma", "property": "infrared spectrum", "method": {"name": "r²SCAN, from the harmonic vibrations at Γ and the Born charges", "program": "dft", "known_error": "In our tests of r²SCAN on 200 measured infrared and Raman lines of 41 crystals, half of the frequencies were within 1.6% and nine in ten within 7%, soft ones worst, but no intensity was compared with a measurement."}, "notes": ["By symmetry, the optical modes are 7Ag + 5B1g + 7B2g + 5B3g, seen in Raman spectra alone; 9B1u + 7B2u + 9B3u, seen in infrared spectra alone; and 8Au, seen in neither.", "Only a few kinds of bond are examined in naming a mode's motion, so it may also stretch others.", "The lines are at their harmonic, transverse frequencies. Stability away from Γ wasn't calculated. Intensities are areas, averaged over directions and for a mole of the formula as it's written. A relative one has the largest as 100, and is null where symmetry forbids the line. Brackets give the direction of the field that is absorbed. Only the main shares of the kinetic energy are given."], "caution": "The crystal's structure or ground state is in some doubt; see the notes after the results.", "values": {"infrared_active_lines": 25, "strongest_line_cm-1": 541, "its_intensity_km_per_mol": 785, "total_intensity_km_per_mol": 3671, "highest_polar_longitudinal_frequency_cm-1": 609, "lines": [{"frequency_cm-1": 80, "symmetry": "Au", "relative_intensity": null, "raman_active": false, "kinetic_energy": "La 79%"}, {"frequency_cm-1": 91, "symmetry": "Ag", "relative_intensity": null, "raman_active": true, "kinetic_energy": "La 93%"}, {"frequency_cm-1": 97, "symmetry": "B2g", "relative_intensity": null, "raman_active": true, "kinetic_energy": "La 96%"}, {"frequency_cm-1": 118, "symmetry": "B3u (∥ a)", "relative_intensity": 4, "raman_active": false, "kinetic_energy": "La 76%, Rh 17%"}, {"frequency_cm-1": 129, "symmetry": "B1u (∥ c)", "relative_intensity": 0, "raman_active": false, "kinetic_energy": "La 76%, Rh 19%"}, {"frequency_cm-1": 135, "symmetry": "Au", "relative_intensity": null, "raman_active": false, "kinetic_energy": "Rh 64%, La 19%, O 16%"}, {"frequency_cm-1": 137, "symmetry": "B3g", "relative_intensity": null, "raman_active": true, "kinetic_energy": "La 98%"}, {"frequency_cm-1": 144, "symmetry": "B2u (∥ b)", "relative_intensity": 14, "raman_active": false, "kinetic_energy": "Rh 51%, La 31%, O 18%"}, {"frequency_cm-1": 145, "symmetry": "B1u (∥ c)", "relative_intensity": 22, "raman_active": false, "kinetic_energy": "La 48%, Rh 41%"}, {"frequency_cm-1": 146, "symmetry": "Ag", "relative_intensity": null, "raman_active": true, "kinetic_energy": "La 93%"}, {"frequency_cm-1": 146, "symmetry": "B2u (∥ b)", "relative_intensity": 10, "raman_active": false, "kinetic_energy": "Rh 67%, La 19%"}, {"frequency_cm-1": 153, "symmetry": "B3u (∥ a)", "relative_intensity": 13, "raman_active": false, "kinetic_energy": "Rh 47%, La 46%"}, {"frequency_cm-1": 159, "symmetry": "B1g", "relative_intensity": null, "raman_active": true, "kinetic_energy": "La 73%, O 27%"}, {"frequency_cm-1": 160, "symmetry": "B2g", "relative_intensity": null, "raman_active": true, "kinetic_energy": "La 98%"}, {"frequency_cm-1": 165, "symmetry": "Au", "relative_intensity": null, "raman_active": false, "kinetic_energy": "Rh 84%, O 16%"}, {"frequency_cm-1": 214, "symmetry": "B3u (∥ a)", "relative_intensity": 0, "raman_active": false, "kinetic_energy": "Rh 87%"}, {"frequency_cm-1": 216, "symmetry": "B1g", "relative_intensity": null, "raman_active": true, "kinetic_energy": "O 81%, La 19%"}, {"frequency_cm-1": 219, "symmetry": "Ag", "relative_intensity": null, "raman_active": true, "kinetic_energy": "O 94%"}, {"frequency_cm-1": 239, "symmetry": "B1u (∥ c)", "relative_intensity": 10, "raman_active": false, "kinetic_energy": "Rh 80%"}, {"frequency_cm-1": 240, "symmetry": "Au", "relative_intensity": null, "raman_active": false, "kinetic_energy": "O 93%"}, {"frequency_cm-1": 245, "symmetry": "B2g", "relative_intensity": null, "raman_active": true, "kinetic_energy": "O 99%"}, {"frequency_cm-1": 247, "symmetry": "B3u (∥ a)", "relative_intensity": 3, "raman_active": false, "kinetic_energy": "Rh 61%, La 26%"}, {"frequency_cm-1": 248, "symmetry": "B3g", "relative_intensity": null, "raman_active": true, "kinetic_energy": "O 99%"}, {"frequency_cm-1": 250, "symmetry": "B2u (∥ b)", "relative_intensity": 23, "raman_active": false, "kinetic_energy": "O 81%, Rh 18%"}, {"frequency_cm-1": 250, "symmetry": "B2u (∥ b)", "relative_intensity": 0, "raman_active": false, "kinetic_energy": "Rh 90%"}, {"frequency_cm-1": 255, "symmetry": "B1u (∥ c)", "relative_intensity": 7, "raman_active": false, "kinetic_energy": "O 95%"}, {"frequency_cm-1": 258, "symmetry": "Au", "relative_intensity": null, "raman_active": false, "kinetic_energy": "Rh 94%"}, {"frequency_cm-1": 268, "symmetry": "B1u (∥ c)", "relative_intensity": 1, "raman_active": false, "kinetic_energy": "Rh 80%"}, {"frequency_cm-1": 269, "symmetry": "Ag", "relative_intensity": null, "raman_active": true, "kinetic_energy": "O 95%"}, {"frequency_cm-1": 289, "symmetry": "B3u (∥ a)", "relative_intensity": 0, "raman_active": false, "kinetic_energy": "O 93%"}, {"frequency_cm-1": 321, "symmetry": "B3u (∥ a)", "relative_intensity": 36, "raman_active": false, "kinetic_energy": "O 89%"}, {"frequency_cm-1": 345, "symmetry": "B2g", "relative_intensity": null, "raman_active": true, "kinetic_energy": "O 98%"}, {"frequency_cm-1": 346, "symmetry": "B1u (∥ c)", "relative_intensity": 5, "raman_active": false, "kinetic_energy": "O 88%"}, {"frequency_cm-1": 373, "symmetry": "Ag", "relative_intensity": null, "raman_active": true, "kinetic_energy": "O 98%"}, {"frequency_cm-1": 392, "symmetry": "B1g", "relative_intensity": null, "raman_active": true, "kinetic_energy": "O 92%"}, {"frequency_cm-1": 408, "symmetry": "B2g", "relative_intensity": null, "raman_active": true, "kinetic_energy": "O 97%"}, {"frequency_cm-1": 427, "symmetry": "Ag", "relative_intensity": null, "raman_active": true, "kinetic_energy": "O 99%"}, {"frequency_cm-1": 431, "symmetry": "B3g", "relative_intensity": null, "raman_active": true, "kinetic_energy": "O 99%"}, {"frequency_cm-1": 462, "symmetry": "Au", "relative_intensity": null, "raman_active": false, "kinetic_energy": "O 92%"}, {"frequency_cm-1": 463, "symmetry": "B2u (∥ b)", "relative_intensity": 1, "raman_active": false, "kinetic_energy": "O 95%", "motion": "stretches Rh–O"}, {"frequency_cm-1": 470, "symmetry": "B3u (∥ a)", "relative_intensity": 16, "raman_active": false, "kinetic_energy": "O 89%", "motion": "stretches Rh–O"}, {"frequency_cm-1": 473, "symmetry": "B1u (∥ c)", "relative_intensity": 0, "raman_active": false, "kinetic_energy": "O 95%"}, {"frequency_cm-1": 482, "symmetry": "B2g", "relative_intensity": null, "raman_active": true, "kinetic_energy": "O 100%"}, {"frequency_cm-1": 489, "symmetry": "B3u (∥ a)", "relative_intensity": 36, "raman_active": false, "kinetic_energy": "O 87%", "motion": "stretches Rh–O"}, {"frequency_cm-1": 502, "symmetry": "B1u (∥ c)", "relative_intensity": 37, "raman_active": false, "kinetic_energy": "O 87%", "motion": "stretches Rh–O"}, {"frequency_cm-1": 503, "symmetry": "Au", "relative_intensity": null, "raman_active": false, "kinetic_energy": "O 85%, Rh 15%", "motion": "stretches Rh–O"}, {"frequency_cm-1": 508, "symmetry": "B2u (∥ b)", "relative_intensity": 7, "raman_active": false, "kinetic_energy": "O 85%", "motion": "stretches Rh–O"}, {"frequency_cm-1": 520, "symmetry": "B1u (∥ c)", "relative_intensity": 67, "raman_active": false, "kinetic_energy": "O 89%", "motion": "stretches Rh–O"}, {"frequency_cm-1": 537, "symmetry": "Au", "relative_intensity": null, "raman_active": false, "kinetic_energy": "O 84%, Rh 16%", "motion": "stretches Rh–O"}, {"frequency_cm-1": 541, "symmetry": "B2u (∥ b)", "relative_intensity": 100, "raman_active": false, "kinetic_energy": "O 80%, Rh 20%", "motion": "stretches Rh–O"}, {"frequency_cm-1": 543, "symmetry": "B3u (∥ a)", "relative_intensity": 55, "raman_active": false, "kinetic_energy": "O 85%", "motion": "stretches Rh–O"}, {"frequency_cm-1": 563, "symmetry": "B1g", "relative_intensity": null, "raman_active": true, "kinetic_energy": "O 100%", "motion": "stretches Rh–O"}, {"frequency_cm-1": 565, "symmetry": "Ag", "relative_intensity": null, "raman_active": true, "kinetic_energy": "O 100%", "motion": "stretches Rh–O"}, {"frequency_cm-1": 567, "symmetry": "B3g", "relative_intensity": null, "raman_active": true, "kinetic_energy": "O 100%", "motion": "stretches Rh–O"}, {"frequency_cm-1": 573, "symmetry": "B2g", "relative_intensity": null, "raman_active": true, "kinetic_energy": "O 100%", "motion": "stretches Rh–O"}, {"frequency_cm-1": 600, "symmetry": "B3g", "relative_intensity": null, "raman_active": true, "kinetic_energy": "O 100%", "motion": "stretches Rh–O"}, {"frequency_cm-1": 604, "symmetry": "B1g", "relative_intensity": null, "raman_active": true, "kinetic_energy": "O 100%", "motion": "stretches Rh–O"}]}, "structure": {"cell": {"a": 5.751, "b": 7.904, "c": 5.516}, "sites": [["La", "4c", 0.0616, 0.25, 0.4843], ["Rh", "4a", 0, 0, 0], ["O", "4c", 0.4759, 0.25, 0.5966], ["O", "8d", 0.2004, 0.5493, 0.6951]], "relaxed_in": "r²SCAN", "starting_structure": "a measured one from the Crystallography Open Database"}, "ground_state": {"method": "r²SCAN", "program": "dft", "energy_above_hull_meV_per_atom": 0, "magnetic_order": "none"}, "notes_on_the_results": {"notes": ["The Born charges, as means over directions and each element's atoms, are 4.46 for La, 2.11 for Rh and −2.19 for O. A line's dipole needn't follow from the mean Born charges, since their principal values run from 1.78 to 2.67 for Rh and from −3.46 to −1.09 for O.", "The remaining notes are on the crystal's structure and ground state.", "Learned potentials relaxed some other structures of this formula and put them higher, and DFT didn't calculate them, so one may still be lower.", "In our tests on compounds of Rh, Ir, Pd, Pt or Au with oxygen or a halogen, so narrow a gap in r²SCAN was typically 45 to 65% narrower than HSE06's, which may itself be too wide."]}, "run_times": {"this_property": ["r²SCAN DFPT Γ-point phonons, permittivity and Born charges with their ground state (20 atoms, 96 k-points, further k-points of its own for the field's response): 2.0 min on 16 vCPUs (AMD EPYC)."]}}